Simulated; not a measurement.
{"formula": "ZrRuAl3", "space_group": "Pm-3m", "property": "plasma frequency and Fermi velocity", "method": {"name": "r²SCAN", "program": "The DFT code and BoltzTraP2 26.3.1", "known_error": "In our tests on 28 metals, its plasma frequencies missed the measured ones by 13% in the median and were mostly too high, most of all in the magnets Fe and FeSn, at 1.7 and 2.6 times the measured."}, "notes": ["BoltzTraP2 interpolated the bands from 231 irreducible k-points. The sums over the Fermi surface are at 300 K, without spin–orbit coupling. The plasma frequency is Drude's, unscreened. All electrons are taken to have one mean free path λ, which isn't calculated. Correlations that make electrons heavier are left out."], "values": {"plasma_frequency_eV": 2.44, "rms_fermi_velocity_1e5_m_per_s": 2.99, "resistivity_times_mean_free_path_1e-16_ohm_m2": 28.3}, "structure": {"cell": {"a": 6.255}, "sites": [["Zr", "3c", 0, 0.5, 0.5], ["Ru", "3d", 0.5, 0, 0], ["Al", "1b", 0.5, 0.5, 0.5], ["Al", "8g", 0.2124, 0.2124, 0.2124]], "relaxed_in": "r²SCAN", "starting_structure": "a calculated one from the Alexandria database"}, "ground_state": {"method": "r²SCAN", "program": "dft", "energy_above_hull_meV_per_atom": 73, "magnetic_order": "none"}, "notes_on_the_results": {"notes": ["On their own k-mesh, these sums have 0.42 states per eV and atom at the Fermi level."]}, "run_times": {"this_property": ["r²SCAN single point with band energies (15 atoms, 256 k-points, bands at 28 k-points): 14 s on 4 vCPUs (Intel Xeon).", "r²SCAN single point with band energies, 6 runs (15 atoms, 256 k-points): from 9 s (bands at 44 k-points) to 33 s (bands at 320 k-points) on 16 vCPUs (Intel Xeon), summing to 1.9 min.", "BoltzTraP2, band interpolation and Boltzmann transport, 4 runs (15 atoms, 6 bands): from 2 s (28 irreducible k-points) to 4 s (110 irreducible k-points) on 4 vCPUs (AMD EPYC), summing to 11 s.", "Together these used 32 vCPU-minutes."]}}